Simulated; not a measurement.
{"defect": "a dangling bond on O, backed by one Si", "passivant": "H", "place": "3.4 Å into the amorphous SiO₂ from interface 2, monolayer MoS₂ over amorphous SiO₂", "stack": "amorphous SiO₂ on monolayer MoS₂", "series": ["one dangling bond's passivants (at H183, a dangling bond on O, backed by one Si) in a stack of amorphous SiO₂ on monolayer MoS₂, by the passivant", "H on the dangling bonds in a stack of amorphous SiO₂ on monolayer MoS₂"], "model": "The clean cell has 183 atoms and is 12.7 × 11.0 Å in the plane. It repeats 6 Å of monolayer MoS₂ and 16 Å of amorphous SiO₂, with no vacuum. The periodic stack alternates unstrained monolayer MoS₂ with amorphous SiO₂, whose outermost O atoms are 14 Å apart, across van der Waals gaps. The oxide's faces have 2.9 hydroxyl groups per nm². The oxide was melted and quenched alone, between flat walls, on the learned potential NEP89, and then annealed on the learned potential PET-MAD, while a restraint kept the film from polarising along the normal. This one was chosen from 8 that r²SCAN+rVV10 relaxed, by their energies, gaps, built-in fields and odd coordinations. r²SCAN+rVV10 aged it by keeping whichever of 84 local disturbances lowered it, and relaxed its atoms and its period. It is one model of many possible local structures.", "method": "Plane-wave PAW DFT in our DFT code, with waves that fade out about a cutoff of 510 eV and end at 561, the one k-point (¼, ¼, ¼) and 0.01 eV of Gaussian smearing. The meta-GGA r²SCAN and the screened hybrid HSE06 each relaxed all the atoms, at a fixed lattice. In this stack r²SCAN has rVV10 and HSE06 has D3(BJ), and the others have no dispersion. In the model that corrects for periodic images, the sheet has its bulk crystal's permittivities over one layer's spacing, and a further 0.6 Å of vacuum, with smoothed edges, parts it from the insulator on each side. That width was fitted to the far atoms' potentials in 58 charged states of such stacks with glasses, and in five with h-BN. The learned potential PET-MAD, which knows no charge, relaxed 9 starts of the bare defect and 12 with the passivant, and proposed their forms. Rough neutral single points, and then the relaxed states' orbitals, suggested which charges could be stable with the Fermi level between about -1.6 and 3.7 eV on HSE06's scale below. No charge past ±4 was tried, nor past ±2 in a cell that differs from the clean one only by an O atom or an added H. r²SCAN relaxed the likeliest forms, and any that were built by rule, with the charge +1, 0 or −1 when bare and 0 with the passivant. In each charge that the passivated one held, it also relaxed any new form among the lowest two that another learned potential found from those forms and 32 or more distortions. HSE06 relaxed the lowest of them, and further starts. Each charge's lowest state was then solved again with a free spin and a search for lower electronic states. A charge counts only if it stays at the defect, and its periodic images are removed by this study's own solution of Komsa and Pasquarello's model for layered dielectrics. The single points are only of the charges that HSE06 holds. So small a cell can't show a shallow level. A layer's band edges are calculated apart, in the same functional on a k-mesh, and lined up by the potential at its inner atoms. They are the bulk material's, and lack a thin layer's confinement, though a monolayer's are those of the lone sheet. A crystal's have r²SCAN's shift from spin–orbit coupling, which nothing else has, and a glass's lie in the tails of its bands. No energy has vibrations or temperature.", "known_errors": "Against 10 measured activation energies of H₂'s reaction with dangling bonds and of the H's loss, with zero-point terms, HSE06 was 0.35 eV off on average (16% of their size). That missed our marks, but beat predicting no change between like cases. The others' mean misses were: HISS 0.36 eV (17%), r²SCAN 0.39 eV (18%). At the Si and Ge of a channel, its barriers counted from H₂ in the gas were on average 0.33 eV too low (21%), and its energies to free an H atom 0.48 eV too high (18%). Some of the measured barriers count from H₂ dissolved in the oxide, which could move that first error by 0.1 eV (6%) either way. Those are all in Si, SiGe, SiC or SiO₂, and no other material's, passivant's or step's energy was checked. r²SCAN's anharmonic X–H stretches were on average 2.6% from 12 measured ones, some of them on free surfaces. That failed our check, as it did no better between like cases than predicting no change. Against 10 measured levels of dangling bonds at Si and SiC under SiO₂, HSE06 was 0.58 eV off on average (28% of the gap). That failed our check, as it did no better between like cases than predicting no change. On Si its +1/0 levels were on average 0.31 eV too low (28%), and its 0/−1 levels 0.13 eV too high (12%). On SiC those of a C adatom over a second-layer C, which may not be the measured centre, were 2.01 eV too high (62%). Against 46 measured levels of main-group defects in bulk crystals, placed in the middle of such stacks' channels, HSE06 gave a value for 43, and was 0.13 eV off on average (7% of the gap). That missed our marks, but beat predicting no change between like cases. Against 24 measured levels of transition metals placed likewise, HSE06 was 0.18 eV off on average (13% of the gap). That passed our check. Against 9 measured levels in insulators, which are less surely assigned, HSE06 gave a value for 7, and was 0.54 eV off on average (8% of the insulator's calculated gap), mostly too low. That missed our marks, but beat predicting no change between like cases. Against 36 measured valence offsets at insulators, HSE06 was 0.73 eV off on average (36% of their size), mostly too low. That missed our marks, but beat predicting no change between like cases. HSE06's isotropic hyperfine couplings were a median of 22% from 9 measured ones. That missed our marks, but beat predicting no change between like cases. This stack's HSE06 barrier for holes from MoS₂ into amorphous SiO₂, as a mean over its interfaces, is 1.17 eV (30%) under one laboratory's measurement. A 4×4 k-mesh moved r²SCAN's formation energies of seven defects by up to 0.03 eV (about 1%) in a stack on Si that is 12 Å wide, and a Si vacancy's by 0.18 eV (about 5%) in one of 11 Å. The search for forms had one round unless the method says two, and it can miss a lower one, above all in a glass. After one round, a harder search put some charge over 0.1 eV lower in r²SCAN in 18 of 70 random defects, by 0.55 eV on average (19% of those formation energies) and up to 1.3. After two, a third round did so in 8 of 50 others, by 0.47 eV on average (23% of those formation energies) and up to 1.0. A state with fewer than two unpaired electrons had our DFT code's light search for lower electronic states, and its standard one lowered none of 180 such states. In 139 defects, VASP's r²SCAN levels on the same structures differed by 0.02 eV on average (0.8% of the first layer's HSE06 gap). In 73 cases drawn at random, a wider search from another seed found a passivated form over 0.1 eV lower in r²SCAN for 21, by up to 3.44 eV (74% of its binding energy). In 69 cases, VASP's r²SCAN binding energy on the same structures differed by 0.03 eV on average (0.5%).", "notes": ["The passivated site is the clean stack's own, which was built round this H.", "In each charge the search preferred forms in which the passivant stays as a cap on that atom. One with other bonds can be lower.", "The lone interstitial: In HSE06's charge +1 it brings the new bond O174–H184. In HSE06's charge −1 it brings the new bond Si66–H184.", "Bare: The defect may have further levels in its own layer's wider gap, since a charge whose orbital lies in the bands of monolayer MoS₂ can't be kept on it here.", "With the passivant: No other charge was run, as no form had an orbital at the defect that could take one in that range. This cell can't show a shallow level.", "With the passivant: The defect may have further levels in its own layer's wider gap, since a charge whose orbital lies in the bands of monolayer MoS₂ can't be kept on it here.", "The interstitial H that some binding energies count from isn't at the named place in every charge. In HSE06 its charge −1 lies 7.2 Å into the amorphous SiO₂."], "conventions": "Edges, levels and orbitals count from each functional's own valence edge of monolayer MoS₂, where that layer comes nearest to the bare defect, though a lone interstitial inside that layer counts from the edge at its own place. A built-in field makes that edge vary with depth, which moves any energy that changes the charge. A binding energy is what it takes to remove the passivant, and a reaction energy is negative where passivation gives energy off. An energy at an edge or at mid-gap has the Fermi level there in monolayer MoS₂, and each defect in its lowest held charge. Atoms keep their numbers in the clean stack, added ones follow those, and z runs across the layers. Each near atom is at its periodic image nearest the defect, so a bond may cross the cell's edge. An IAO charge is an atom's charge in our DFT code's intrinsic atomic orbitals.", "band_edges_eV": {"HSE06": {"monolayer MoS₂": {"valence": 0.0, "conduction": 2.12}, "amorphous SiO₂": {"valence": -2.76, "conduction": 4.72}}, "HISS": {"monolayer MoS₂": {"valence": 0.0, "conduction": 2.14}, "amorphous SiO₂": {"valence": -3.39, "conduction": 5.16}}, "TASK": {"monolayer MoS₂": {"valence": 0.0, "conduction": 1.76}, "amorphous SiO₂": {"valence": -2.38, "conduction": 6.12}}, "r²SCAN": {"monolayer MoS₂": {"valence": 0.0, "conduction": 1.73}, "amorphous SiO₂": {"valence": -2.13, "conduction": 4.12}}}, "binding_energy_eV": {"against a free H atom": {"with both in charge 0": {"HSE06": 5.52, "HISS": 5.5, "r²SCAN": 5.49}, "at the valence edge": {"HSE06": 5.52, "HISS": 5.5, "r²SCAN": 5.49}, "at mid-gap": {"HSE06": 5.32, "HISS": 5.47, "r²SCAN": 5.2}, "at the conduction edge": {"HSE06": 4.26, "HISS": 4.4, "r²SCAN": 4.34}}, "against interstitial H, as found at one place 5.1 Å into the amorphous SiO₂": {"at the valence edge, where HSE06 gives that the charge +1": {"HSE06": 3.04, "r²SCAN": 3.25}, "at mid-gap, where HSE06 gives that the charge +1": {"HSE06": 3.9, "r²SCAN": 3.83}, "at the conduction edge, where HSE06 gives that the charge −1": {"HSE06": 3.45, "r²SCAN": 3.55}}}, "reaction_energy_at_mid-gap_eV": {"exchanging atoms with H₂ molecules": {"HSE06": -3.06, "HISS": -3.21, "r²SCAN": -2.87}}, "effect on the gap of monolayer MoS₂": {"bare, it has a deep level in the gap; with the passivant, it is neutral across the gap": ["HSE06", "HISS", "r²SCAN"]}, "lowest_held_charges_as_the_Fermi_level_rises_through_that_gap": {"bare": {"HSE06": ["0", "−1"], "HISS": ["0", "−1"], "TASK": ["0", "−1"], "r²SCAN": ["0", "−1"]}, "passivated": {"HSE06": ["0"], "HISS": ["0"], "r²SCAN": ["0"]}}, "charge_transition_levels_eV": {"bare": {"0/−1": {"HSE06": 0.86, "HISS": 1.04, "TASK": 0.23, "r²SCAN": 0.58}}, "passivated": "No deep level was found."}, "agreement_of_the_functionals": {"spread_of_the_binding_energy_at_mid-gap": "0.27 eV, or 5% of HSE06's binding energy", "all_give_the_reaction_with_the_elements_one_sign": true, "all_give_one_effect_on_the_gap": true}, "bare_at_mid-gap_in_HSE06": [{"charge": "−1", "net_spin_moment_mu_B": 0, "atoms": [{"atom": "O143", "bonds_angstrom": {"Si85": 1.528}, "iao_charge": -1.05, "iao_charge_in_the_clean_stack": -0.86}], "largest_move_of_a_host_atom_angstrom": {"within 5 Å": 0.38, "beyond": 0.13}, "localised_orbitals": [{"eV": -0.53, "spin": "both", "filling": 1.0, "share_on_the_near_atoms": 0.98, "largest_shares": {"O143": 0.75}}, {"eV": 1.05, "spin": "both", "filling": 1.0, "share_on_the_near_atoms": 1.0, "largest_shares": {"O143": 0.85}}, {"eV": 1.09, "spin": "both", "filling": 1.0, "share_on_the_near_atoms": 0.99, "largest_shares": {"O143": 0.85}}], "included_correction_for_periodic_images_eV": 0.26}], "passivated_in_HSE06": [{"charge": "0", "net_spin_moment_mu_B": 0, "atoms": [{"atom": "O143", "bonds_angstrom": {"H183": 0.957, "Si85": 1.614}, "bond_angles_degrees": [120.3], "iao_charge": -0.86, "iao_charge_in_the_clean_stack": -0.86}, {"atom": "H183", "bonds_angstrom": {"O143": 0.957}, "iao_charge": 0.43, "iao_charge_in_the_clean_stack": 0.43}], "distances_across_the_defect_angstrom": {"O143–H183": 0.96}, "largest_move_of_a_host_atom_angstrom": {"within 5 Å": 0.01, "beyond": 0.02}, "included_correction_for_periodic_images_eV": 0.0, "near_atoms_angstrom": {"O143": [0.29, 0.37, 0.09], "H183": [-0.29, -0.37, -0.09], "Si85": [1.3, 0.92, -1.04], "O115": [0.53, 1.19, -2.45], "O157": [2.54, -0.06, -1.29], "O110": [1.89, 2.35, -0.52], "O175": [-1.65, -2.86, -0.32], "O140": [0.76, -3.03, -1.77], "O104": [-3.46, -1.12, -0.84], "Si54": [-0.3, 2.51, -2.91], "Si82": [-0.42, -3.77, -0.92], "O168": [-1.87, 2.26, -2.6], "Si79": [4.09, -0.35, -1.0], "O108": [0.3, 3.74, -2.04], "Si65": [-3.24, -2.72, -0.72], "Si63": [1.78, 3.73, -1.33], "H180": [-3.13, 2.97, 0.7], "O116": [0.32, -4.37, 0.39], "O139": [4.16, -1.48, 0.18]}}], "hydrogen's_vibrations_in_r²SCAN": {"charge": "0", "stretches_with_only_that_bond's_atoms_moving_per_cm": [{"bond": "O143–H183", "length_angstrom": 0.961, "with_H": {"harmonic": 3840, "anharmonic_fundamental": 3673}, "with_D": {"harmonic": 2795, "anharmonic_fundamental": 2706}}], "harmonic_modes_of_its_H_with_all_other_atoms_held_per_cm": [255, 781, 3727], "their_zero_point_energy_eV": {"H": 0.295, "D": 0.209}}, "run_times": ["r²SCAN relaxation in our DFT code, 30 runs (183 to 184 atoms): 63 to 1,549 s each on 16 vCPUs (AMD EPYC, AMD EPYC 9755, Intel Xeon, Intel Xeon 6975P-C, Intel Xeon Platinum 8488C).", "search of the defect's forms with the learned potential PET-MAD, 4 runs (182 to 184 atoms): 97 to 301 s each on 16 vCPUs (AMD EPYC, Intel Xeon).", "r²SCAN single point with a search for lower states in our DFT code, 4 runs (183 to 184 atoms): 199 to 716 s each on 16 vCPUs (AMD EPYC, AMD EPYC 9755, Intel Xeon).", "r²SCAN rough single points on the proposed forms in our DFT code, 7 runs (182 to 184 atoms): 53 to 239 s each on 16 vCPUs (AMD EPYC, Intel Xeon, Intel Xeon 6975P-C).", "r²SCAN relaxation in our DFT code, 5 runs (182 to 183 atoms): 12 to 33 s each on one H100.", "r²SCAN single point with a search for lower states in our DFT code, 3 runs (182 to 183 atoms): 18 to 23 s each on one H100.", "HSE06 relaxation in our DFT code, 4 runs (183 to 184 atoms): 324 to 1,560 s each on 16 vCPUs (AMD EPYC, Intel Xeon).", "HSE06 single point with a search for lower states in our DFT code (183 atoms): 909 s on 16 vCPUs (AMD EPYC).", "HSE06 relaxation in our DFT code, 4 runs (182 to 183 atoms): 19 to 28 s each on one H100.", "HSE06 single point with a search for lower states in our DFT code, 6 runs (182 to 184 atoms): 32 to 52 s each on one H100.", "HISS single point with a search for lower states in our DFT code, 3 runs (182 to 183 atoms): 56 to 71 s each on one H100.", "HISS single point with a search for lower states in our DFT code (183 atoms): 1,029 s on 16 vCPUs (AMD EPYC).", "TASK single point with a search for lower states in our DFT code, 2 runs (182 atoms): 18 to 21 s each on one H100.", "TASK single point with a search for lower states in our DFT code (183 atoms): 193 s on 16 vCPUs (AMD EPYC).", "relaxations with a learned potential, and not DFT, 7 runs (183 to 184 atoms): 8 to 17 s each on one shared H100.", "r²SCAN displacements of hydrogen in our DFT code (183 atoms): 522 s on 16 vCPUs (Intel Xeon 6975P-C)."]}